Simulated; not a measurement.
{"formula": "Ba6MgIn", "space_group": "I4/mmm", "property": "orbital make-up of the electronic states", "method": {"name": "r²SCAN, with Löwdin's projections of the states", "program": "our DFT code", "known_error": "In our tests on 61 crystals, our DFT code and VASP agreed within 0.05 eV on a centre and 1 point on a share nine times in ten, but another choice of orbitals often changes a share by 10 to 60% of itself, and typically moves a centre by 0.1 eV, or by 0.3 for an early metal's d and 0.7 for a metal's p."}, "notes": ["Our DFT code projects the states on free atoms' orbitals, made orthogonal by Löwdin's method, and our own script averages over energy, so counts and shares are approximate."], "caution": "The crystal's structure or ground state is in some doubt; see the notes after the results.", "structure": {"cell": {"a": 6.052, "c": 23.531}, "sites": [["Ba", "4e", 0, 0, 0.2497], ["Ba", "8g", 0, 0.5, 0.0906], ["Mg", "2a", 0, 0, 0], ["In", "2b", 0, 0, 0.5]], "relaxed_in": "r²SCAN", "starting_structure": "a calculated one from the Alexandria database"}, "values": {"filled_shells": null, "shares_at_the_fermi_level_percent": null}, "ground_state": {"method": "r²SCAN", "program": "our DFT code", "energy_above_hull_meV_per_atom": 15, "magnetic_order": "antiferromagnetic"}, "notes_on_the_results": {"notes": ["A run for this analysis departs from the ground state's: the energy differs by over 25 meV per atom and a moment differs by 0.29 μB. So one of the two isn't converged, or they are in different states. For that reason its figures, which follow, don't count as the crystal's values. Filled states per atom, of the shells that this analysis covers, with their centre, and in brackets their mean energies around the 10% and the 90% mark: Ba 5p, 6.0 electrons at −14.62 eV (−14.98 to −14.31); In 5s, 1.8 electrons at −4.98 eV (−5.27 to −3.12); In 5p, 3.4 electrons at −0.88 eV (−3.17 to −0.24). Energies are from the Fermi level, and states are counted down to −17 eV. A shell may have gaps between its marks, and a little weight in a distant band can pull either one far out.", "A run for this analysis departs from the ground state's: the energy differs by over 25 meV per atom and a moment differs by 0.29 μB. So one of the two isn't converged, or they are in different states. For that reason its figures, which follow, don't count as the crystal's values. States at the Fermi level, per eV and per atom of each element: Ba 5d 0.489, In 5s 0.022 and In 5p 0.345. So the states there are 74% Ba 5d, 1% In 5s, 9% In 5p and 17% in other orbitals. The d shell of Ba is wide enough to take in part of its neighbours' states, so its share can be too high. All the states, of both spins, per eV and atom: 0.497 at the Fermi level. Below it they average 1.055 over 0.3 eV and 0.963 over 1.5 eV, and above it 1.214 and 1.513. Averaged over about 0.1 eV, the curve that gives those means has 1.176 at its own Fermi level, so the figures at the Fermi level depend much on how the states are smeared and sampled. Within 1.5 eV of the Fermi level, and averaged over about 0.1 eV, that density is highest (1.97) at +1.35 eV. It is lowest (0.55) at −1.20 eV.", "The remaining notes are on the crystal's structure and ground state.", "DFT often gives a metal weak moments that the real one lacks, so this one's may not be real."]}, "run_times": {"this_property": ["Our DFT code, r²SCAN single point with density of states, 8 runs (16 atoms, 363-point k-mesh for the density of states, spin-polarised): from 3.7 min (108 k-points) to 6.9 min (243 k-points) on 16 vCPUs (AMD EPYC), summing to 42 min.", "Of these, the runs added for the analysis of the shells (methods run: r²SCAN) used 5.5 vCPU-hours.", "Of these, the runs added for the analysis of the Fermi level (methods run: r²SCAN) used 5.7 vCPU-hours.", "A calculation may also rest on runs that weren't added for it."]}}